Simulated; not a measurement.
{"formula": "BaCu2Zn2", "space_group": "C2/c", "property": "orbital make-up of the electronic states", "method": {"name": "r²SCAN, with Löwdin's projections of the states", "program": "our DFT code", "known_error": "In our tests on 61 crystals, our DFT code and VASP agreed within 0.05 eV on a centre and 1 point on a share nine times in ten, but another choice of orbitals often changes a share by 10 to 60% of itself, and typically moves a centre by 0.1 eV, or by 0.3 for an early metal's d and 0.7 for a metal's p."}, "notes": ["Our DFT code projects the states on free atoms' orbitals, made orthogonal by Löwdin's method, and our own script averages over energy, so counts and shares are approximate.", "A shell's centre is the mean energy of the middle 80% of its filled states, over all its element's atoms, and its marks are the means around their 10% and 90% points. Its count includes its share of the bonds, so a formally empty shell has one too.", "In our tests against measurement (in arXiv:1505.05245 and arXiv:2007.11150), r²SCAN put the d states of Zn and Cd 1.6 to 3.2 eV too high.", "Energies are from the Fermi level, and states are counted down to −12 eV, or −17 for Ba 5p and Zn 3d. A shell may have gaps between its marks, so its centre is a mean and needn't be a level. Weight in a distant band can pull a mark far out, and the centre too.", "Densities of states are of both spins, and are converged to about 5%, except beside narrow peaks and in dips. Those at the Fermi level are averaged over about 0.1 eV, so beside a steep edge they take in its tail.", "The empty d shell of Ba is projected on for the shares, and not for the counts.", "The d shell of Ba is wide enough to take in part of the neighbours' states, so its weight at the Fermi level can be too high.", "These states are calculated without spin–orbit coupling, which would split Ba 5p."], "caution": "Some of these results are doubtful; see the notes after them.", "values": {"filled_shells": {"Ba 5p": {"electrons_per_atom": 6.0, "centre_eV": -14.01, "lower_mark_eV": -14.2, "upper_mark_eV": -13.9}, "Cu 3d": {"electrons_per_atom": 9.8, "centre_eV": -3.13, "lower_mark_eV": -3.9, "upper_mark_eV": -2.5}, "Zn 3d": {"electrons_per_atom": 10.0, "centre_eV": -7.41, "lower_mark_eV": -7.7, "upper_mark_eV": -7.2}}, "states_at_the_fermi_level_per_eV_per_atom": 0.49, "mean_states_per_eV_per_atom_in_ranges_from_the_fermi_level": {"−1.5 to 0 eV": 0.37, "−0.3 to 0 eV": 0.43, "0 to 0.3 eV": 0.55, "0 to 1.5 eV": 0.54}, "shares_at_the_fermi_level_percent": {"Ba 5d": 35, "Cu 3d": 6, "Zn 3d": 1, "the rest": 58}, "states_at_the_fermi_level_per_eV_per_atom_of_its_element": {"Ba 5d": 0.86, "Cu 3d": 0.076, "Zn 3d": 0.008}}, "structure": {"cell": {"a": 11.642, "b": 6.438, "c": 7.621, "beta": 131.97}, "sites": [["Ba", "4e", 0, 0.129, 0.25], ["Cu", "8f", 0.0872, 0.4039, 0.9869], ["Zn", "8f", 0.1955, 0.3378, 0.8016]], "relaxed_in": "r²SCAN", "starting_structure": "a calculated one from the Alexandria database"}, "ground_state": {"method": "r²SCAN", "program": "our DFT code", "energy_above_hull_meV_per_atom": 50, "magnetic_order": "none"}, "notes_on_the_results": {"notes": ["Within 1.5 eV of the Fermi level the density of states, per eV and atom and averaged over about 0.1 eV, is highest (0.59) at +0.25 eV. Within 1.5 eV of the Fermi level it is lowest (0.30) at −0.85 eV.", "The rest of the states lies in shells that aren't named, such as most elements' outer s, or in no orbital, as between the atoms. At the Fermi level it is so large that the named shells are a poor description. Most metals' empty p shells aren't projected on, so their neighbours' counts and shares take in part of that weight."]}, "run_times": {"this_property": ["Our DFT code, r²SCAN single point with density of states, 2 runs (10 atoms, 7×7×7 k-mesh, 13×13×13 k-mesh for the density of states): 62 to 64 s each on 16 vCPUs (AMD EPYC).", "Of these, the runs added for the analysis of the shells (methods run: r²SCAN) used 17 vCPU-minutes.", "Of these, the runs added for the analysis of the Fermi level (methods run: r²SCAN) used 17 vCPU-minutes.", "A calculation may also rest on runs that weren't added for it."]}}